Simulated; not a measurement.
{"formula": "BaNpS3", "space_group": "Pnma", "property": "Mössbauer parameters", "of": {"nucleus": "237Np"}, "method": {"name": "r²SCAN+rVV10", "program": "dft", "known_error": "In our tests its isomer shifts missed 6 measured ones by 6 mm/s on average, of a range of 92."}, "notes": ["The parameters are for atoms at rest. They are calculated with harder PAW data than usual. Velocities are for the γ ray of 59.54 keV. The coupling is eQVzz, for the ground level's tabulated quadrupole moment Q of +3886 mb (Stone, IAEA, INDC(NDS)-0833, 2021).", "The isomer shift is against NpAl₂, from the density at the nucleus by a straight line that is fitted to the measured shifts of 6 sites. So few sites, of which only one is in a metal, make the known error itself unsure. The one of Np(VI) was missed by 16 mm/s when it was left out of the fit. We haven't compared this nucleus's calculated couplings with measured ones.", "Spin–orbit coupling is left out, which can move the gradients at and beside Np. In our tests it moved some heavy elements' by next to nothing, and Bi's in Bi₂Se₃ by over half.", "The gradients are those of the magnetic state, whose order, uneven filling of the orbitals or slight distortion can give a site a gradient or an asymmetry that the structure's symmetry forbids.", "The remaining notes are on the crystal's structure and ground state.", "A partly filled 5f shell has several states in r²SCAN, and a calculation can end in one that is up to 0.1 eV per atom above the lowest, with another gap and another ranking of the magnetic orders.", "The ground state's moments on neptunium are the spins alone, without the orbital moments that spin–orbit coupling brings. The real moments on neptunium, and their order, may be quite different, or they may vanish.", "r²SCAN puts the filled 5f levels of neptunium too high and the empty ones too low, so the real gap may be much wider than r²SCAN's.", "With spin–orbit coupling a gap in r²SCAN+rVV10 is usually too narrow, so it needn't be nearer the real one than the gap without.", "r²SCAN+rVV10 can choose the wrong magnetic order, or give one to a crystal that really has none."], "values": {"sites": {"Np": {"isomer_shift_mm_per_s": -5, "quadrupole_coupling_mm_per_s": null}}}, "structure": {"cell": {"a": 7.437, "b": 10.329, "c": 7.206}, "sites": [["Ba", "4c", 0.0591, 0.25, 0.4841], ["Np", "4a", 0, 0, 0], ["S", "4c", 0.48, 0.25, 0.5869], ["S", "8d", 0.2038, 0.5458, 0.7024]], "relaxed_in": "r²SCAN+rVV10", "starting_structure": "a guess, made by putting other elements into another crystal's structure, and relaxing or resizing it with learned potentials"}, "ground_state": {"method": "r²SCAN+rVV10", "program": "dft", "energy_above_hull_meV_per_atom": 0, "magnetic_order": "ferromagnetic"}, "notes_on_the_results": {"notes": ["At Np the calculation gives a quadrupole coupling eQVzz of −5.41 mm/s, from Vzz = −2.77 at 39° to its shortest bond (to S) and η = 0.82, with Vzz in 10²¹ V/m².", "No quadrupole coupling is given as a value, since the f shell may be partly filled, and this calculation can't be relied on for which of its orbitals are filled.", "No hyperfine field is given, since at Np it usually comes mostly from the 5f electrons' orbital moment, which needs spin–orbit coupling."]}, "run_times": {"this_property": ["r²SCAN+rVV10 single point with electric field gradients (20 atoms, 80 k-points, spin-polarised, 800 eV cutoff): 12 min on 16 vCPUs (Intel Xeon)."]}}